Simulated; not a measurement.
{"formula": "Cs2MgBr3Cl", "space_group": "Immm", "property": "refractive index and optical absorption", "method": {"name": "r²SCAN+rVV10 by independent particles, moved to HSE06's gap, without excitons, local fields, phonons or spin–orbit coupling", "program": "dft", "known_error": "In our tests on 54 crystals with direct gaps over 1.2 eV, it missed the refractive index measured below the gap by 3% on average, while Abbe numbers were about a quarter too high, and absorption near the edge was often only half the measured."}, "notes": ["The onsets rest on HSE06's gap, which is too narrow in such halides, and leave out excitons, which lower a real edge and so take back part of that error. In our tests on five, that gap lay from 1.5 eV under the measured edge of absorption to 0.3 above it.", "The remaining notes are on the crystal's structure and ground state.", "The gap of a halide in r²SCAN+rVV10 is typically 25 to 35% too narrow, by our tests."], "caution": "Some of these results are doubtful; see the notes after them.", "structure": {"cell": {"a": 5.085, "b": 5.358, "c": 17.598}, "sites": [["Cs", "4i", 0, 0, 0.357], ["Mg", "2a", 0, 0, 0], ["Br", "2d", 0.5, 0, 0.5], ["Br", "4i", 0, 0, 0.1522], ["Cl", "2b", 0, 0.5, 0.5]], "relaxed_in": "r²SCAN+rVV10", "starting_structure": "a calculated one from the Alexandria database"}, "values": {"refractive_index_at_long_wavelengths": 1.72, "electronic_permittivity": 2.97, "refractive_index_at_589_nm": 1.75, "refractive_index_at_589_nm_by_polarisation": {"along a": 1.74, "along b": 1.76, "along c": 1.76}, "birefringence_at_long_wavelengths": 0.017, "birefringence_at_589_nm": 0.019, "abbe_number": 39, "onset_of_direct_absorption_at_1_per_μm_eV": 5.51, "onset_above_band_gap_eV": 0.17, "onset_of_direct_absorption_at_10_per_μm_eV": 6.45, "direct_absorption_at_589_nm_per_μm": 0, "efficiency_of_an_ideal_solar_cell_0.5_μm_thick_by_direct_absorption_percent": 0.0}, "ground_state": {"method": "r²SCAN+rVV10", "program": "dft", "energy_above_hull_meV_per_atom": 11, "magnetic_order": "none"}, "notes_on_the_results": {"notes": ["Every transition is moved up by 0.52 eV, which makes the least direct gap 5.46 eV, as in HSE06. The band gap in HSE06 is 5.34 eV, and without phonons nothing is absorbed between the two.", "The transition across r²SCAN+rVV10's least direct gap, at Γ, is allowed: its Kane energy 2|p|²/m is 2.22 eV, as a mean over polarisations (0.00 along a, 6.7 along b and 0.00 along c). Another strong transition lies only 0.05 eV higher, and isn't counted.", "The polarisations' onsets lie close together: their spread, from where one reaches 1 per μm to where all do, is 0.05 eV.", "Up to 12 eV, the mean ε₂, smoothed by 0.1 eV, has a peak of 5.1 at 8.9 eV.", "Spin–orbit coupling, which is left out, narrows the band gap by 0.08 eV, and may move the onsets by as much."]}, "run_times": {"this_property": ["HSE06 single point with band energies (7 atoms, 32 k-points, bands at 4 k-points): 20 s on 16 vCPUs (Intel Xeon).", "r²SCAN+rVV10 single point with independent-particle optics (7 atoms, 72 k-points, 70 bands, k·p interpolation between the k-points): 36 s on 4 vCPUs (Intel Xeon).", "r²SCAN+rVV10 single point with independent-particle optics (7 atoms, 72 k-points, 1 k-point for the optics, 23 empty bands): 25 s on 4 vCPUs (Intel Xeon).", "Together these used 9.4 vCPU-minutes."]}}